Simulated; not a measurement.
{"material": "amorphous SiO₂/largely crystalline HfO₂ with an oxide layer of 75% Ce and 25% Gd", "family": "dipole layers between amorphous silica and largely crystalline hafnia", "design": {"dopant": "Ce", "codopant": "Gd", "share": 25}, "added_cations_1e14_per_cm2": {"Ce": 5.44, "Gd": 1.81}, "method": "Learned potentials made this structure. NEP89 quenched the two films, and PET-MAD relaxed them, and then, with every mass set to 25 u, melted the middle of the stack at 5000 K, held it at 3200 K for 4.5 ps, cooled it to 1400 K in 9 ps and then to 100 K, and relaxed it. r²SCAN in VASP at 420 eV (PAW, Γ point, dipole correction) then relaxed it for up to 12 steps, towards 0.12 eV/Å. Atoms tagged 0 stayed where the potentials put them, and those tagged 2 moved as one body. A threshold shift is the vacuum step of a blank, which is the same stack with a layer of HfO₂, less this stack's. The learned potential is poor for open 4f shells, so it melted Y in place of Gd, and only the DFT relaxation tells the two apart. There Gd is trivalent, with its 4f electrons held in the core, so their levels are left out of the gap. Our DFT code has no PAW file of Eu, Gd or Yb with 4f in the core, so VASP calculated these cells. The undoped ones are our DFT code's.", "check_against_measurements": "This method missed its check: for six elements, differences between mean shifts were 0.32 V off, where 0.25 was allowed and predicting no change gives 0.44. That supports a large change's direction, and not its size. The other quantities are unchecked. No measured shift was compared for Ce. Measured with Gd alone, in other stacks: about −0.35 V from a cap of unknown dose, though +0.11 V without the gate's silicon overlayer (Caraveo-Frescas et al., Applied Physics Letters, 2012).", "limits": "There is no silicon channel, gate metal or fixed charge, and the layer was put at the interface by hand. The potentials have no explicit long-range electrostatics. PET-MAD's energies favour large dipoles more than r²SCAN's do, so it probably exaggerates differences between layers. The slab's free faces can set its gap. The melt's height is fixed by an assumed volume for each oxide, which the added thickness mostly repeats.", "note": "This is one small glass. Its step scatters from glass to glass by 0.6 to 1.2 V, depending on the layer, so only the mean of many is a prediction. A state's shares are of its weight inside VASP's PAW spheres, and another division would give other shares.", "zero_of_the_shifts": "The blank only adds HfO₂ to HfO₂, which should shift nothing, yet its vacuum step lies 0.26 ± 0.05 V from that of the stack with no layer, for an unknown cause. So the zero of these shifts is unsure by about that much, and those from the blank were mostly more negative than the measured ones.", "threshold_shift_of_all_cells_V": {"mean": -0.508, "standard_error": 0.065, "cells": 121, "mean_from_the_stack_with_no_layer": -0.233}, "r2SCAN": {"vacuum_step_hafnia_less_silica_eV": -1.659, "slab_gap_eV": 0.725, "highest_filled_state_shares": {"O": 0.96, "Si": 0.01, "Hf": 0.0, "Gd": 0.03, "Ce": 0.0}, "lowest_empty_state_shares": {"O": 0.02, "Si": 0.0, "Hf": 0.0, "Gd": 0.0, "Ce": 0.98}, "threshold_shift_V": 0.604, "largest_force_left_eV_per_angstrom": 0.333, "dopants": {"Ce": {"effective_coordination_number": 4.8, "oxygen_bond_angstrom": 2.214, "share_of_its_oxygens_on_Si": 0.21, "share_of_its_oxygens_on_Hf": 0.71}, "Gd": {"effective_coordination_number": 4.98, "oxygen_bond_angstrom": 2.25, "share_of_its_oxygens_on_Si": 0.73, "share_of_its_oxygens_on_Hf": 0.45}}, "Si_O_Si_bridges": 42, "oxygens_on_one_Si": 12, "O_O_bonds": 0}, "structure_from_the_learned_potentials": {"cell_angstrom": [10.5, 10.5, 29.0], "elements": "O Si O O O Si Si Si Si O O Si O O Si O O Si O O O Si O O O O O Si Si Si O O O O O Si O Si O Si O O O Si Si O O O Si Si O O Si O Si O O O O O O Si O O Si O O O O O O Si Hf O O Hf O Hf O Hf O O Hf O Hf O O O O O Hf Hf Hf O O Hf O O O Hf O Hf O Hf O O O O Hf Hf Hf Hf O Hf O O O Hf O O O O O Hf O Hf O O O O Hf O O O O Hf O O O O O Hf O O Gd O Ce Ce O O Ce Gd O Ce O O Ce O O O O O O O O O Ce", "tags": "00010110100001111010110111100011010001011100000110011110100001100101011122221121112222111111222122112222111122111222211221212211111221112122221111111111111111111111111", "positions_angstrom": [[9.705, 2.914, 5.129], [5.353, 4.503, 6.54], [2.316, 9.972, 5.653], [7.295, 1.072, 10.402], [0.91, 6.389, 7.469], [0.046, 6.809, 10.768], [4.756, 8.777, 10.819], [0.956, 6.766, 5.87], [6.022, 7.408, 13.03], [6.154, 0.969, 7.735], [7.594, 1.298, 5.567], [10.492, 2.656, 8.279], [0.578, 3.699, 7.184], [7.827, 8.919, 9.786], [6.075, 2.096, 10.777], [3.898, 7.494, 10.56], [1.783, 9.995, 10.156], [9.18, 1.547, 5.905], [5.237, 9.717, 9.617], [6.654, 5.392, 6.16], [0.97, 3.068, 12.335], [2.401, 10.358, 11.594], [1.204, 1.643, 8.657], [2.641, 1.429, 11.575], [1.241, 7.266, 9.793], [5.707, 2.031, 12.374], [0.022, 7.743, 12.066], [7.882, 5.614, 7.166], [3.874, 9.891, 6.19], [2.011, 6.292, 8.655], [0.538, 5.362, 11.378], [6.522, 6.322, 9.83], [5.508, 2.968, 6.022], [7.369, 0.118, 14.286], [10.183, 0.298, 5.556], [0.75, 9.684, 6.119], [4.953, 0.424, 5.487], [7.792, 7.342, 9.432], [9.308, 1.839, 7.504], [2.528, 2.643, 12.621], [9.744, 0.182, 9.65], [6.294, 3.703, 10.482], [0.666, 5.363, 5.047], [6.073, 1.426, 6.169], [3.725, 6.947, 6.352], [9.153, 5.271, 6.321], [5.13, 4.514, 8.161], [2.443, 5.05, 9.545], [10.379, 3.824, 11.336], [10.303, 4.247, 5.862], [4.221, 5.457, 5.895], [10.17, 3.327, 9.773], [0.751, 0.117, 9.068], [2.387, 6.604, 19.544], [6.337, 4.769, 9.267], [3.804, 10.355, 7.754], [8.828, 10.173, 12.01], [2.442, 7.147, 5.416], [4.506, 8.368, 6.115], [0.769, 9.697, 7.752], [0.193, 8.203, 5.653], [1.007, 8.24, 13.284], [6.052, 8.38, 11.733], [7.91, 7.113, 7.816], [4.909, 0.551, 8.704], [2.271, 7.238, 13.388], [7.689, 4.542, 8.387], [4.794, 1.73, 9.797], [3.37, 6.848, 7.949], [3.899, 9.761, 11.875], [9.093, 6.667, 10.135], [8.392, 10.32, 10.497], [0.678, 6.624, 23.515], [0.67, 2.622, 21.946], [0.678, 5.148, 22.131], [4.176, 1.37, 23.527], [5.906, 6.539, 19.675], [10.286, 2.957, 16.499], [2.427, 5.474, 23.947], [0.55, 2.475, 19.78], [5.83, 3.53, 20.239], [4.079, 8.836, 18.275], [5.925, 4.034, 22.421], [5.928, 0.222, 23.953], [0.674, 1.367, 23.526], [7.674, 10.401, 22.132], [0.017, 8.56, 14.49], [4.668, 0.838, 19.117], [7.423, 0.808, 18.372], [0.328, 1.271, 17.899], [4.044, 2.581, 19.812], [3.558, 2.454, 16.074], [7.676, 6.623, 23.517], [4.172, 7.871, 21.939], [0.676, 10.402, 22.125], [5.867, 9.932, 18.415], [2.424, 2.664, 23.901], [7.671, 2.624, 21.941], [3.092, 2.032, 14.037], [9.45, 10.307, 18.492], [5.928, 7.913, 23.894], [7.675, 1.372, 23.525], [4.177, 10.398, 22.138], [2.426, 4.032, 22.425], [5.92, 9.031, 20.302], [7.598, 8.629, 18.254], [2.388, 3.81, 20.235], [8.312, 2.892, 17.268], [5.926, 9.285, 22.422], [9.425, 9.288, 22.411], [7.592, 1.226, 16.201], [5.298, 3.772, 13.681], [7.061, 4.322, 14.176], [4.176, 6.618, 23.522], [2.42, 7.916, 23.892], [9.418, 2.668, 23.903], [7.672, 7.873, 21.932], [2.523, 10.298, 18.501], [8.468, 6.532, 15.97], [9.427, 5.479, 23.945], [4.175, 5.147, 22.132], [9.346, 1.78, 15.144], [9.426, 7.919, 23.882], [0.632, 7.752, 19.841], [4.172, 2.62, 21.942], [2.424, 9.284, 22.417], [0.356, 3.904, 18.318], [9.418, 1.269, 19.956], [9.407, 9.076, 20.259], [3.933, 3.372, 17.937], [7.703, 7.46, 19.859], [9.427, 0.224, 23.943], [5.926, 5.472, 23.945], [9.419, 3.808, 20.368], [9.514, 6.623, 19.534], [4.204, 7.596, 19.873], [2.421, 0.222, 23.946], [2.26, 1.315, 19.778], [7.675, 5.151, 22.129], [0.678, 7.873, 21.928], [5.923, 2.665, 23.896], [9.424, 4.036, 22.426], [6.043, 10.184, 16.396], [1.803, 3.29, 16.279], [2.971, 5.877, 11.51], [8.855, 10.141, 16.493], [3.944, 6.692, 15.277], [2.22, 4.893, 18.023], [3.539, 3.89, 12.339], [9.027, 3.969, 12.158], [7.776, 2.805, 19.536], [9.607, 10.469, 13.926], [2.445, 6.448, 16.698], [5.368, 0.211, 13.963], [3.123, 0.664, 16.792], [2.488, 9.058, 20.329], [7.428, 8.126, 15.865], [5.562, 6.992, 16.396], [10.163, 4.514, 15.268], [1.444, 9.821, 12.811], [7.52, 7.178, 13.553], [5.082, 6.048, 13.013], [5.599, 2.101, 15.184], [0.748, 9.16, 18.363], [4.192, 4.42, 15.184], [5.313, 8.411, 14.165], [8.858, 5.326, 13.978]]}, "structure_after_r2SCAN": {"cell_angstrom": [10.5, 10.5, 29.0], "elements": "O Si O O O Si Si Si Si O O Si O O Si O O Si O O O Si O O O O O Si Si Si O O O O O Si O Si O Si O O O Si Si O O O Si Si O O Si O Si O O O O O O Si O O Si O O O O O O Si Hf O O Hf O Hf O Hf O O Hf O Hf O O O O O Hf Hf Hf O O Hf O O O Hf O Hf O Hf O O O O Hf Hf Hf Hf O Hf O O O Hf O O O O O Hf O Hf O O O O Hf O O O O Hf O O O O O Hf O O Gd O Ce Ce O O Ce Gd O Ce O O Ce O O O O O O O O O Ce", "tags": "00010110100001111010110111100011010001011100000110011110100001100101011122221121112222111111222122112222111122111222211221212211111221112122221111111111111111111111111", "positions_angstrom": [[9.705, 2.914, 5.129], [5.353, 4.503, 6.54], [2.316, 9.972, 5.653], [7.232, 1.071, 10.45], [0.91, 6.389, 7.469], [-0.013, 6.787, 10.762], [4.682, 8.753, 10.75], [0.956, 6.766, 5.87], [5.748, 7.345, 13.0], [6.154, 0.969, 7.735], [7.594, 1.298, 5.567], [10.492, 2.656, 8.279], [0.578, 3.699, 7.184], [7.772, 8.926, 9.763], [6.0, 2.089, 10.806], [3.778, 7.494, 10.529], [1.712, 9.928, 10.109], [9.18, 1.547, 5.905], [5.241, 9.697, 9.592], [6.654, 5.392, 6.16], [0.748, 3.023, 12.334], [2.308, 10.318, 11.531], [1.204, 1.643, 8.657], [2.469, 1.396, 11.535], [1.21, 7.223, 9.813], [5.536, 2.006, 12.381], [-0.089, 7.706, 12.075], [7.882, 5.614, 7.166], [3.874, 9.891, 6.19], [2.011, 6.292, 8.655], [0.467, 5.324, 11.339], [6.486, 6.317, 9.82], [5.508, 2.968, 6.022], [6.867, -0.025, 14.161], [10.183, 0.298, 5.556], [0.75, 9.684, 6.119], [4.953, 0.424, 5.487], [7.747, 7.347, 9.42], [9.308, 1.839, 7.504], [2.286, 2.569, 12.611], [9.698, 0.202, 9.664], [6.248, 3.688, 10.488], [0.666, 5.363, 5.047], [6.073, 1.426, 6.169], [3.725, 6.947, 6.352], [9.153, 5.271, 6.321], [5.13, 4.514, 8.161], [2.413, 5.004, 9.492], [10.216, 3.831, 11.319], [10.303, 4.247, 5.862], [4.221, 5.457, 5.895], [10.092, 3.308, 9.761], [0.699, 0.124, 9.052], [1.532, 6.653, 19.392], [6.33, 4.754, 9.269], [3.804, 10.355, 7.754], [8.737, 10.087, 12.001], [2.442, 7.147, 5.416], [4.506, 8.368, 6.115], [0.769, 9.697, 7.752], [0.193, 8.203, 5.653], [0.91, 8.227, 13.269], [5.919, 8.314, 11.716], [7.91, 7.113, 7.816], [4.909, 0.551, 8.704], [2.12, 7.145, 13.372], [7.689, 4.542, 8.387], [4.739, 1.71, 9.806], [3.37, 6.848, 7.949], [3.842, 9.791, 11.78], [9.038, 6.667, 10.132], [8.333, 10.315, 10.485], [-0.173, 6.655, 23.369], [-0.181, 2.652, 21.8], [-0.173, 5.178, 21.985], [3.325, 1.401, 23.381], [4.979, 6.629, 19.525], [9.701, 2.867, 16.412], [1.577, 5.504, 23.801], [-0.181, 2.436, 19.7], [5.051, 3.705, 20.172], [3.261, 9.03, 18.201], [5.075, 4.064, 22.275], [5.077, 0.252, 23.807], [-0.176, 1.398, 23.38], [6.823, 10.431, 21.986], [-0.011, 8.549, 14.521], [4.55, 1.205, 19.162], [6.813, 0.751, 18.097], [-0.242, 1.072, 17.84], [3.346, 2.654, 19.706], [3.036, 2.483, 16.055], [6.826, 6.654, 23.371], [3.322, 7.901, 21.793], [-0.175, 10.433, 21.979], [5.083, 10.03, 18.269], [1.574, 2.694, 23.755], [6.82, 2.654, 21.795], [2.737, 1.896, 14.041], [8.652, 10.22, 18.399], [5.078, 7.944, 23.748], [6.825, 1.402, 23.379], [3.326, 10.429, 21.992], [1.575, 4.062, 22.279], [5.094, 9.09, 20.152], [6.813, 8.705, 18.188], [1.579, 3.829, 20.112], [7.743, 2.821, 17.147], [5.075, 9.316, 22.276], [8.574, 9.318, 22.265], [7.021, 1.218, 16.054], [5.099, 3.668, 13.678], [6.812, 4.298, 14.203], [3.326, 6.648, 23.376], [1.569, 7.947, 23.746], [8.568, 2.698, 23.757], [6.821, 7.904, 21.786], [1.51, 10.322, 18.322], [8.188, 6.618, 15.916], [8.576, 5.509, 23.799], [3.325, 5.178, 21.986], [8.814, 1.689, 15.063], [8.576, 7.949, 23.736], [-0.26, 7.7, 19.734], [3.322, 2.65, 21.796], [1.574, 9.315, 22.271], [-0.341, 3.774, 18.22], [8.681, 1.233, 19.787], [8.593, 9.085, 20.151], [3.259, 3.5, 17.863], [6.772, 7.488, 19.766], [8.577, 0.254, 23.797], [5.076, 5.502, 23.799], [8.585, 3.738, 20.212], [8.585, 6.631, 19.487], [3.315, 7.716, 19.729], [1.571, 0.252, 23.8], [1.642, 1.331, 19.615], [6.825, 5.181, 21.984], [-0.172, 7.903, 21.782], [5.072, 2.695, 23.75], [8.574, 4.066, 22.28], [5.368, 10.154, 16.225], [1.241, 3.149, 16.21], [2.882, 5.794, 11.472], [8.249, 10.011, 16.333], [3.577, 6.521, 15.189], [1.474, 4.894, 17.92], [3.341, 3.781, 12.373], [8.865, 4.093, 12.125], [6.931, 2.681, 19.431], [9.173, 10.269, 14.033], [2.057, 6.371, 16.605], [4.878, 0.101, 13.945], [2.613, 0.737, 16.892], [1.578, 9.121, 20.168], [6.911, 8.076, 15.89], [5.135, 6.898, 16.411], [9.734, 4.49, 15.36], [1.454, 9.726, 12.776], [7.234, 7.215, 13.598], [4.891, 5.937, 12.947], [5.246, 2.057, 15.145], [-0.135, 8.998, 18.192], [3.826, 4.288, 15.102], [4.91, 8.281, 14.103], [8.58, 5.426, 13.964]]}, "run_times": ["melt and quench of 2 cells with the learned potential PET-MAD, 64 runs (167 atoms): 2,707 to 6,148 s each on 4 vCPUs (AMD EPYC, Intel Xeon).", "r²SCAN relaxation in VASP, 127 runs (167 atoms): 1,610 to 22,745 s each on 16 vCPUs (AMD EPYC, Intel Xeon).", "HSE06 single point in VASP, 4 runs (167 atoms): 1,684 to 2,945 s each on 16 vCPUs (AMD EPYC, Intel Xeon).", "r²SCAN relaxation in VASP, with no result as it passed its time limit: 24,004 s on 16 vCPUs (Intel Xeon)."]}